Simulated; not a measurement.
{"formula": "InAsS3", "space_group": "Cmc2_1", "property": "self-trapping of a carrier as a small polaron", "of": {"carrier": "electron"}, "method": {"name": "r²SCAN+rVV10 supercell at one k-point, searched from several distortions in PBEsol, with the carrier's self-interaction avoided by taking its energy from an orbital of the distorted, neutral cell and its forces from a run with a twentieth of it", "program": "VASP 6.6.1, with our DFT code for the permittivities", "known_error": "In 34 cases in oxides and halides, of which only three were free holes, it agreed with measurement on whether a carrier traps itself."}, "notes": ["A starting distortion around a single atom was calculated for As and In, and for no other element.", "Only a few of the crystal's bonds and sites were distorted, so a trap elsewhere isn't ruled out.", "The remaining notes are on the crystal's structure and ground state.", "The gap in r²SCAN+rVV10 is typically 20 to 30% too narrow, by our tests."], "values": {"trapping_energy_eV": 0.0}, "structure": {"cell": {"a": 3.692, "b": 18.704, "c": 6.313}, "sites": [["In", "4a", 0, 0.164, 0], ["As", "4a", 0, 0.3546, 0.001], ["S", "4a", 0, 0.0803, 0.3419], ["S", "4a", 0, 0.2505, 0.6501], ["S", "4a", 0, 0.4137, 0.3225]], "relaxed_in": "r²SCAN+rVV10", "starting_structure": "a calculated one from the Alexandria database"}, "ground_state": {"method": "r²SCAN+rVV10", "program": "our DFT code", "energy_above_hull_meV_per_atom": 40, "magnetic_order": "none"}, "notes_on_the_results": {"notes": ["The supercell has 50 atoms, and its images lie 9.7 Å apart. In that cell, at one mean-value k-point, away from Γ, VASP relaxed three starting distortions with PBEsol, in which none bound the electron, and then the likeliest of them with r²SCAN+rVV10. In r²SCAN+rVV10, at that k-point, the undistorted cell's lowest empty orbital is 48% on As, 42% on S and 11% on In, counting only what lies within spheres about the atoms, which would miss much of it if it is s-like.", "No self-trapped electron was found. From the likeliest starting structure it spread too far to count as localised in both functionals, even when the forces that it exerts on the atoms were artificially increased. So the trapping energy is given as 0. A large polaron, wider than the cell, isn't ruled out."]}, "run_times": {"this_property": ["Our DFT code, r²SCAN single point, 2 runs (10 atoms): 10 s (40 k-points) and 15 s (200 k-points) on 4 vCPUs (AMD EPYC).", "Our DFT code, r²SCAN single point with band energies, 3 runs (10 atoms, 40 k-points): from 10 s (bands at 8 k-points) to 21 s (bands at 63 k-points) on 4 vCPUs (AMD EPYC), summing to 45 s.", "Our DFT code, r²SCAN DFPT Γ-point phonons, permittivity and Born charges with their ground state (10 atoms, 60 k-points, 240-point k-mesh for the density and further k-points of its own for the field's response): 67 s on 16 vCPUs (Intel Xeon)."]}}